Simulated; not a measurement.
{"formula": "Rb2Ba3Cu2Sb2S10", "space_group": "C2/m", "property": "phonon spectrum", "method": {"name": "harmonic phonons by finite displacements in r²SCAN+rVV10", "program": "The DFT code for the forces and phonopy 4.13 for the interpolation, with our own scripts for the force constants and sums", "known_error": "In our tests of r²SCAN on insulators without moments, the highest optical frequency at Γ, without any longitudinal shift, was typically 1.3% from the measured one (91 crystals) and the entropy at 298 K 1.2% (62), with nine in ten within about 6 and 4%, but one soft polar mode was 30% too low."}, "notes": ["The force constants are from frozen waves at 6 distinct wavevectors, on a superlattice that is at least 14 Å across.", "The LO–TO splitting is from Born charges and ε∞ found by perturbation theory with r²SCAN.", "The sums over the modes are given whether or not the crystal survives to each temperature, and leave out anharmonicity and thermal expansion.", "An instability between the calculated wavevectors could be missed, as could a weak one to a uniform strain.", "The Debye temperature is that of a Debye spectrum with the same mean frequency, and can lie far from the usual one, which rests on the sound waves.", "The dispersion's lines are in the reciprocal axes of the conventional cell, and run from Γ up to the wave that doubles the primitive cell. A point with * is interpolated, which is least sure for the lowest branches, and can make a real mode imaginary. At ζ = 0 the longitudinal modes have their shift for that direction.", "Wavevectors q are in the reciprocal axes of the conventional cell.", "The values leave out spin–orbit coupling.", "The remaining notes are on the crystal's structure and ground state.", "r²SCAN+rVV10 puts Cu's and Ag's filled d levels too high, so such a compound's gap is typically 0.6 to 1.1 eV too narrow, and can close."], "values": {"has_imaginary_modes": false, "highest_frequency_cm-1": 419, "optical_frequencies_at_gamma_cm-1": [45, 53, 55, 59, 63, 64, 64, 66, 68, 70, 72, 72, 76, 78, 82, 82, 85, 90, 96, 97, 101, 101, 104, 109, 113, 116, 133, 136, 141, 142, 147, 151, 161, 169, 173, 173, 198, 208, 211, 221, 226, 248, 254, 262, 274, 293, 313, 316, 321, 325, 349, 357, 412, 419], "frequencies_at_zone_boundary_cm-1": {"q = (1, 0, 1/2)": [27, 39, 46, 50, 52, 53, 55, 57, 57, 66, 66, 67, 69, 72, 74, 78, 79, 81, 83, 85, 88, 92, 93, 94, 94, 100, 104, 109, 120, 141, 141, 144, 145, 153, 154, 160, 170, 171, 176, 202, 205, 215, 224, 233, 251, 253, 257, 272, 295, 314, 316, 318, 334, 356, 358, 413, 419], "q = (1, 0, 0)": [31, 36, 43, 47, 52, 53, 53, 59, 60, 63, 68, 70, 71, 71, 71, 75, 76, 80, 80, 85, 92, 93, 93, 98, 98, 103, 104, 109, 120, 139, 139, 142, 143, 147, 155, 160, 172, 173, 175, 202, 202, 215, 230, 235, 248, 254, 261, 274, 293, 315, 315, 315, 333, 354, 358, 413, 419], "q = (0, 0, 1/2)": [32, 33, 37, 41, 49, 57, 58, 59, 59, 63, 66, 66, 72, 75, 76, 77, 80, 83, 83, 86, 86, 93, 99, 101, 102, 102, 107, 108, 110, 139, 140, 143, 144, 144, 151, 168, 171, 174, 178, 199, 208, 211, 219, 231, 254, 254, 263, 272, 296, 314, 315, 324, 333, 352, 355, 415, 419], "q = (1/2, 1/2, 0)": [34, 45, 45, 49, 52, 52, 55, 59, 60, 64, 66, 72, 74, 75, 76, 77, 79, 81, 86, 86, 89, 91, 95, 100, 102, 104, 109, 115, 115, 127, 139, 142, 146, 150, 155, 158, 167, 179, 189, 200, 207, 208, 219, 228, 249, 257, 260, 274, 293, 318, 319, 333, 338, 346, 353, 411, 419], "q = (1/2, 1/2, 1/2)": [34, 43, 45, 50, 51, 57, 60, 60, 63, 64, 68, 69, 70, 71, 76, 78, 78, 84, 84, 87, 90, 90, 96, 97, 100, 101, 108, 114, 117, 132, 137, 141, 146, 149, 156, 158, 166, 177, 189, 199, 208, 208, 219, 226, 252, 255, 258, 272, 294, 318, 320, 333, 338, 346, 354, 411, 419]}, "dispersion_cm-1": {"(ζ, 0, 0)": {"ζ = 0": [0, 0, 0, 45, 53, 55, 60, 63, 64, 64, 66, 69, 70, 72, 72, 78, 78, 82, 82, 85, 90, 97, 100, 101, 104, 109, 111, 113, 122, 133, 136, 141, 147, 147, 151, 165, 169, 173, 173, 200, 207, 211, 221, 242, 249, 254, 262, 274, 293, 313, 316, 321, 325, 355, 357, 413, 419], "ζ = 1/2*": [20, 23, 38, 44, 52, 52, 58, 60, 61, 62, 65, 69, 71, 72, 72, 75, 80, 80, 86, 87, 90, 91, 95, 100, 102, 106, 108, 110, 121, 136, 138, 142, 145, 147, 154, 162, 170, 173, 175, 201, 204, 213, 224, 239, 249, 254, 262, 274, 293, 314, 316, 317, 329, 355, 357, 413, 419], "ζ = 1": [31, 36, 43, 47, 52, 53, 53, 59, 60, 63, 68, 70, 71, 71, 71, 75, 76, 80, 80, 85, 92, 93, 93, 98, 98, 103, 104, 109, 120, 139, 139, 142, 143, 147, 155, 160, 172, 173, 175, 202, 202, 215, 230, 235, 248, 254, 261, 274, 293, 315, 315, 315, 333, 354, 358, 413, 419]}, "(0, ζ, 0)": {"ζ = 0": [0, 0, 0, 45, 55, 55, 59, 63, 64, 64, 66, 68, 72, 72, 76, 78, 81, 82, 83, 85, 90, 96, 97, 101, 101, 104, 109, 113, 116, 133, 136, 141, 142, 147, 161, 161, 173, 173, 183, 198, 207, 214, 221, 226, 248, 254, 262, 274, 294, 313, 321, 325, 335, 349, 357, 412, 419], "ζ = 1/2*": [38, 41, 45, 47, 50, 53, 55, 56, 61, 68, 69, 71, 72, 73, 76, 77, 80, 81, 84, 88, 90, 91, 92, 102, 103, 105, 109, 112, 116, 129, 139, 142, 146, 151, 155, 158, 167, 178, 189, 200, 207, 208, 219, 228, 249, 256, 261, 274, 293, 318, 319, 332, 340, 346, 353, 411, 419], "ζ = 1": [31, 36, 43, 47, 52, 53, 53, 59, 60, 63, 68, 70, 71, 71, 71, 75, 76, 80, 80, 85, 92, 93, 93, 98, 98, 103, 104, 109, 120, 139, 139, 142, 143, 147, 155, 160, 172, 173, 175, 202, 202, 215, 230, 235, 248, 254, 261, 274, 293, 315, 315, 315, 333, 354, 358, 413, 419]}, "(0, 0, ζ)": {"ζ = 0": [0, 0, 0, 45, 53, 55, 61, 63, 64, 64, 66, 69, 70, 72, 72, 78, 81, 82, 82, 85, 90, 97, 97, 101, 101, 104, 109, 113, 118, 133, 136, 141, 147, 150, 151, 169, 173, 173, 174, 199, 207, 211, 221, 229, 254, 255, 262, 274, 293, 313, 316, 321, 336, 349, 357, 414, 419], "ζ = 1/4*": [19, 20, 36, 44, 48, 52, 59, 60, 62, 64, 66, 67, 70, 74, 76, 76, 80, 82, 83, 85, 89, 97, 99, 100, 101, 104, 109, 110, 112, 136, 138, 140, 146, 148, 151, 168, 171, 174, 177, 199, 208, 211, 220, 230, 254, 255, 263, 273, 295, 313, 315, 322, 335, 350, 357, 415, 419], "ζ = 1/2": [32, 33, 37, 41, 49, 57, 58, 59, 59, 63, 66, 66, 72, 75, 76, 77, 80, 83, 83, 86, 86, 93, 99, 101, 102, 102, 107, 108, 110, 139, 140, 143, 144, 144, 151, 168, 171, 174, 178, 199, 208, 211, 219, 231, 254, 254, 263, 272, 296, 314, 315, 324, 333, 352, 355, 415, 419]}}, "density_of_states": {"bin_width_cm-1": 25, "percent_of_modes": [1, 6, 19, 17, 8, 9, 6, 4, 6, 3, 6, 2, 4, 4, 3, 0, 4]}, "mean_frequency_cm-1": 157, "mean_frequency_by_element_cm-1": {"Rb": 70, "Ba": 80, "Cu": 117, "Sb": 127, "S": 212}, "debye_temperature_of_the_mean_frequency_K": 302, "widest_gap_cm-1": 53, "branch_groups": [{"branches": 39, "range_cm-1": [0, 189], "kinetic_energy_percent": {"S": 37, "Ba": 23, "Rb": 15, "Cu": 13, "Sb": 12}}, {"branches": 5, "range_cm-1": [198, 241], "kinetic_energy_percent": {"S": 90}}, {"branches": 3, "range_cm-1": [248, 263], "kinetic_energy_percent": {"S": 84, "Cu": 14}}, {"branches": 1, "range_cm-1": [272, 274], "kinetic_energy_percent": {"S": 68, "Cu": 32}}, {"branches": 1, "range_cm-1": [293, 296], "kinetic_energy_percent": {"S": 99}}, {"branches": 6, "range_cm-1": [313, 358], "kinetic_energy_percent": {"S": 83, "Sb": 16}}, {"branches": 2, "range_cm-1": [411, 419], "kinetic_energy_percent": {"S": 100}}], "zero_point_energy_meV_per_atom": 29.2, "vibrational_free_energy_meV_per_atom": {"50 K": 28, "100 K": 22, "200 K": -1, "298 K": -36, "600 K": -184, "1000 K": -440}, "vibrational_entropy_J_per_K_mol_atoms": {"50 K": 6.2, "100 K": 15.5, "200 K": 29.1, "298 K": 38.1, "600 K": 55.0, "1000 K": 67.6}, "isochoric_heat_capacity_J_per_K_mol_atoms": {"50 K": 10.0, "100 K": 16.8, "200 K": 21.8, "298 K": 23.4, "600 K": 24.5, "1000 K": 24.8}, "isochoric_specific_heat_at_298_K_J_per_g_K": 0.349, "mean_on_site_force_constant_N_per_m": {"Rb": 27, "Ba": 62, "Cu": 68, "Sb": 184, "S": 104}, "rms_displacement_along_one_axis_at_298_K_Å": {"Rb": 0.15, "Ba": 0.123, "Cu": 0.141, "Sb": 0.11, "S": 0.128}, "rms_displacement_along_one_axis_at_0_K_Å": {"Rb": 0.055, "Ba": 0.043, "Cu": 0.055, "Sb": 0.041, "S": 0.059}, "rms_displacement_by_axis_at_298_K_Å": {"Rb": {"a": 0.144, "b": 0.14, "c": 0.151}, "Ba": {"a": 0.114, "b": 0.145, "c": 0.107}, "Cu": {"a": 0.152, "b": 0.129, "c": 0.137}, "Sb": {"a": 0.11, "b": 0.109, "c": 0.119}, "S": {"a": 0.142, "b": 0.116, "c": 0.12}}}, "structure": {"cell": {"a": 15.878, "b": 7.344, "c": 9.257, "beta": 116}, "sites": [["Rb", "4i", 0.2895, 0, 0.066], ["Ba", "2a", 0, 0, 0], ["Ba", "4i", 0.1664, 0, 0.5098], ["Cu", "4h", 0, 0.2927, 0.5], ["Sb", "4i", 0.4331, 0, 0.7814], ["S", "4i", 0.3825, 0, 0.4919], ["S", "8j", 0.0653, 0.1464, 0.738], ["S", "8j", 0.1698, 0.2551, 0.2198]], "relaxed_in": "r²SCAN+rVV10", "starting_structure": "a calculated one from the Open Quantum Materials Database"}, "ground_state": {"method": "r²SCAN+rVV10", "program": "dft", "energy_above_hull_meV_per_atom": 0, "magnetic_order": "none"}, "notes_on_the_results": {"notes": ["The optical frequencies at Γ are without the shift of the longitudinal modes, which takes none above the highest.", "The zone's boundary is listed only where a wave doubles the cell. The softest mode there has 75% of its kinetic energy on Ba and 14% on S, and moves the atoms mostly along b. Ba moves furthest."]}, "run_times": {"this_property": ["r²SCAN+rVV10 single point, 151 runs: from 13 s (19 atoms, 64 k-points) to 55 s (38 atoms, 32 k-points) on 16 vCPUs (AMD EPYC), summing to 76 min.", "r²SCAN DFPT permittivity and Born charges with their ground state (19 atoms, 36 k-points, further k-points of its own for the field's response): 44 s on 16 vCPUs (AMD EPYC).", "phonopy, phonon spectrum and thermal properties from given force constants (19 atoms): 6 s on 4 vCPUs (AMD EPYC).", "phonopy, phonon density of states from given force constants (19 atoms): 3 s on 4 vCPUs (AMD EPYC).", "phonopy, phonon dispersion from given force constants (19 atoms): 2 s on 4 vCPUs (AMD EPYC).", "Together these used 20 vCPU-hours."]}}